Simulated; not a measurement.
{"material": "NiAl(110) on NiSi₂(111) (fluorite structure)", "family": "metal films on silicides and a germanide", "design": {"metal": "NiAl(110)", "substrate": "NiSi2(111)"}, "interface": "NiAl(110) on NiSi₂(111) (fluorite structure)", "metal_structure": "caesium chloride", "model": "A clean film on a clean face, at 0 K. It is strained to a common cell with at least six of its atoms to a layer, and never to a smaller one or a multiple of that, even where the two lattices match, so it usually meets the face at many different sites. The work of adhesion is the work to part them, or twice the metal's surface energy if that is less. The contact angle follows from it by the Young–Dupré equation.", "method": "r²SCAN+rVV10 with PAW at 450 eV, in the DFT code. The learned potential PET-MAD searched for the face's reconstruction and the film's placing, and DFT relaxed the lowest that it found, with the ceramic's lower half held and the film's outer layers rigid. There is no dipole correction. Each material's crystal and surface energy, and an insulator's band edges, were calculated once beforehand, and aren't among this design's timed runs.", "check_against_measurements": {"summary": "No measurement of wetting was found for these crystals, so the values are unchecked. On insulating oxides and halides, the same method's changes were 0.73 J/m² off, against 0.84 for predicting none.", "properties": {}}, "known_limit": "The work to part is the strained film's, while the metal's surface energy is the unstrained one. The contact angle, the cap on the work of adhesion and any interface energy therefore mix the two, and may be biased where the strain changes the film's area by over 5%, as it does in this cell. The size of that bias wasn't calculated.", "warnings": ["The film is perfectly ordered, and none of its elements is let gather at a face. Its contact angle is only formal."], "work_of_adhesion_J_per_m2": 2.61, "work_to_part_J_per_m2": 2.61, "work_to_part_before_sides_relax_J_per_m2": 3.08, "work_to_part_by_PET_MAD_J_per_m2": 2.21, "given_back_as_sides_relax_J_per_m2": {"film": 0.34, "ceramic": 0.14}, "contact_angle_degrees": 72, "metal_surface_energy_J_per_m2": 2.0, "ceramic_surface_energy_mean_of_both_faces_J_per_m2": 1.33, "first_layer_above_highest_ceramic_atom_angstrom": 1.81, "first_layer_to_nearest_ceramic_atom": {"Al–Si": {"least_angstrom": 2.38, "mean_angstrom": 2.55, "film_atoms": 8, "film_atoms_near_the_least": 7, "near_means_within_angstrom": 0.35}, "Al–Ni": {"least_angstrom": 2.62, "mean_angstrom": 2.99, "film_atoms": 8, "film_atoms_near_the_least": 4, "near_means_within_angstrom": 0.35}, "Ni–Si": {"least_angstrom": 2.2, "mean_angstrom": 2.35, "film_atoms": 8, "film_atoms_near_the_least": 7, "near_means_within_angstrom": 0.35}, "Ni–Ni": {"least_angstrom": 2.53, "mean_angstrom": 2.93, "film_atoms": 8, "film_atoms_near_the_least": 4, "near_means_within_angstrom": 0.35}}, "in_the_top_angstrom_of_a_cell_of_the_bare_face": "1 Si and 1 Ni", "area_angstrom2": 100.1, "film_principal_strains": [0.0699, 0.0132], "angle_as_laid_between_film_shortest_in_plane_bond_and_face_shortest_repeat_degrees": 8.9, "k_mesh": [3, 3, 1], "crystals": ["NiSi₂ is indexed in Fm-3m, with a = 5.376 Å, as DFT relaxed it. It started from the Crystallography Open Database's entry 1537763, which PET-MAD relaxed first.", "NiAl is indexed in Pm-3m, with a = 2.857 Å, as DFT relaxed it. It started from the Crystallography Open Database's entry 9008802, which PET-MAD relaxed first."], "structure_relaxed_by_PET_MAD": {"cell_angstrom": [[7.603, 6.584, 0.0], [-7.603, 6.584, 0.0], [0.0, 0.0, 26.55]], "elements": ["Si", "Si", "Si", "Si", "Si", "Si", "Si", "Si", "Ni", "Ni", "Ni", "Ni", "Ni", "Ni", "Ni", "Ni", "Si", "Si", "Si", "Si", "Si", "Si", "Si", "Si", "Si", "Si", "Si", "Si", "Si", "Si", "Si", "Si", "Ni", "Ni", "Ni", "Ni", "Ni", "Ni", "Ni", "Ni", "Si", "Si", "Si", "Si", "Si", "Si", "Si", "Si", "Si", "Si", "Si", "Si", "Si", "Si", "Si", "Si", "Ni", "Ni", "Ni", "Ni", "Ni", "Ni", "Ni", "Ni", "Si", "Si", "Si", "Si", "Si", "Si", "Si", "Si", "Al", "Al", "Al", "Al", "Al", "Al", "Al", "Al", "Ni", "Ni", "Ni", "Ni", "Ni", "Ni", "Ni", "Ni", "Al", "Al", "Al", "Al", "Al", "Al", "Al", "Al", "Ni", "Ni", "Ni", "Ni", "Ni", "Ni", "Ni", "Ni", "Al", "Al", "Al", "Al", "Al", "Al", "Al", "Al", "Ni", "Ni", "Ni", "Ni", "Ni", "Ni", "Ni", "Ni", "Al", "Al", "Al", "Al", "Al", "Al", "Al", "Al", "Ni", "Ni", "Ni", "Ni", "Ni", "Ni", "Ni", "Ni"], "positions_angstrom": [[-0.01, 8.774, 5.5], [-5.712, 5.482, 5.5], [1.891, 5.482, 5.5], [3.792, 8.774, 5.5], [-1.911, 5.482, 5.5], [-3.812, 8.774, 5.5], [5.692, 5.482, 5.5], [-0.01, 2.19, 5.5], [-1.907, 7.679, 6.205], [-0.006, 10.971, 6.205], [-0.006, 4.387, 6.205], [1.894, 7.679, 6.205], [-3.808, 4.387, 6.205], [-5.709, 7.679, 6.205], [3.795, 4.387, 6.205], [5.696, 7.679, 6.205], [-3.808, 6.582, 6.907], [-1.907, 9.874, 6.907], [-1.907, 3.289, 6.907], [-0.006, 6.582, 6.907], [1.895, 9.874, 6.907], [7.597, 6.582, 6.907], [1.895, 3.289, 6.907], [3.796, 6.582, 6.907], [-1.903, 7.68, 8.491], [-0.002, 10.973, 8.491], [-0.002, 4.388, 8.491], [1.898, 7.68, 8.491], [-3.804, 4.388, 8.491], [-5.705, 7.68, 8.491], [3.799, 4.388, 8.491], [5.7, 7.68, 8.491], [-3.802, 6.584, 9.264], [-1.901, 9.877, 9.264], [-1.901, 3.292, 9.264], [0.0, 6.584, 9.264], [1.901, 9.877, 9.264], [0.0, 0.0, 9.264], [1.901, 3.292, 9.264], [3.802, 6.584, 9.264], [0.001, 8.778, 9.992], [-5.698, 5.487, 9.986], [1.895, 5.487, 9.954], [3.815, 8.781, 10.028], [-1.907, 5.483, 10.066], [-3.815, 8.787, 10.074], [5.708, 5.483, 10.037], [-0.006, 2.186, 10.08], [-3.794, 6.634, 11.643], [-1.914, 9.857, 11.625], [-1.894, 3.297, 11.674], [-0.049, 6.584, 11.577], [1.96, 9.853, 11.572], [7.614, 6.582, 11.624], [1.86, 3.287, 11.629], [3.826, 6.597, 11.56], [0.03, 8.755, 12.26], [-5.665, 5.491, 12.252], [1.867, 5.524, 12.176], [3.811, 8.731, 12.36], [-1.913, 5.528, 12.428], [-3.864, 8.841, 12.442], [5.751, 5.423, 12.365], [-0.012, 2.167, 12.437], [-1.903, 7.782, 13.114], [0.158, 10.892, 13.003], [0.081, 4.477, 13.147], [1.828, 7.629, 13.087], [-3.825, 4.371, 13.104], [-5.756, 7.597, 13.222], [3.714, 4.607, 13.067], [5.683, 7.508, 13.223], [-2.744, 6.199, 15.058], [3.898, 3.611, 15.233], [1.064, 3.031, 15.11], [0.093, 7.046, 15.162], [-0.901, 11.126, 15.166], [3.196, 8.008, 15.061], [-5.655, 5.438, 14.906], [-1.759, 2.42, 15.187], [-3.692, 3.868, 15.249], [-4.634, 7.931, 15.125], [0.087, 0.821, 14.956], [-0.772, 4.734, 15.191], [-1.845, 8.552, 15.225], [2.03, 5.513, 14.712], [0.778, 9.32, 14.772], [4.798, 5.936, 14.847], [-2.262, 4.282, 17.134], [-3.245, 8.262, 17.132], [-6.122, 7.505, 17.039], [0.665, 5.077, 17.068], [-0.352, 9.142, 17.06], [3.434, 5.872, 16.969], [2.356, 9.985, 17.005], [6.238, 6.732, 16.969], [-4.272, 5.849, 16.998], [2.454, 3.34, 17.103], [-0.346, 2.602, 17.088], [-1.32, 6.627, 17.095], [-2.268, 10.816, 17.068], [1.598, 7.547, 17.038], [0.575, 11.715, 17.024], [4.351, 8.456, 17.09], [-2.754, 6.287, 19.03], [3.899, 3.818, 19.03], [1.048, 2.994, 19.03], [0.097, 7.11, 19.03], [-0.853, 11.225, 19.03], [2.948, 7.933, 19.03], [-5.605, 5.464, 19.03], [-1.804, 2.172, 19.03], [-3.704, 3.818, 19.03], [-4.655, 7.933, 19.03], [0.097, 0.525, 19.03], [-0.853, 4.641, 19.03], [-1.804, 8.756, 19.03], [1.998, 5.464, 19.03], [1.048, 9.579, 19.03], [4.849, 6.287, 19.03], [-2.279, 4.229, 21.05], [-3.229, 8.344, 21.05], [-6.08, 7.521, 21.05], [0.572, 5.052, 21.05], [-0.378, 9.167, 21.05], [3.424, 5.875, 21.05], [2.473, 9.99, 21.05], [6.275, 6.698, 21.05], [-4.18, 5.875, 21.05], [2.473, 3.406, 21.05], [-0.378, 2.583, 21.05], [-1.328, 6.698, 21.05], [-2.279, 10.814, 21.05], [1.523, 7.521, 21.05], [0.572, 11.637, 21.05], [4.374, 8.344, 21.05]]}, "structure_relaxed_by_DFT": {"cell_angstrom": [[7.603, 6.584, 0.0], [-7.603, 6.584, 0.0], [0.0, 0.0, 26.55]], "elements": ["Si", "Si", "Si", "Si", "Si", "Si", "Si", "Si", "Ni", "Ni", "Ni", "Ni", "Ni", "Ni", "Ni", "Ni", "Si", "Si", "Si", "Si", "Si", "Si", "Si", "Si", "Si", "Si", "Si", "Si", "Si", "Si", "Si", "Si", "Ni", "Ni", "Ni", "Ni", "Ni", "Ni", "Ni", "Ni", "Si", "Si", "Si", "Si", "Si", "Si", "Si", "Si", "Si", "Si", "Si", "Si", "Si", "Si", "Si", "Si", "Ni", "Ni", "Ni", "Ni", "Ni", "Ni", "Ni", "Ni", "Si", "Si", "Si", "Si", "Si", "Si", "Si", "Si", "Al", "Al", "Al", "Al", "Al", "Al", "Al", "Al", "Ni", "Ni", "Ni", "Ni", "Ni", "Ni", "Ni", "Ni", "Al", "Al", "Al", "Al", "Al", "Al", "Al", "Al", "Ni", "Ni", "Ni", "Ni", "Ni", "Ni", "Ni", "Ni", "Al", "Al", "Al", "Al", "Al", "Al", "Al", "Al", "Ni", "Ni", "Ni", "Ni", "Ni", "Ni", "Ni", "Ni", "Al", "Al", "Al", "Al", "Al", "Al", "Al", "Al", "Ni", "Ni", "Ni", "Ni", "Ni", "Ni", "Ni", "Ni"], "positions_angstrom": [[-0.01, 8.774, 5.5], [-5.712, 5.482, 5.5], [1.891, 5.482, 5.5], [3.792, 8.774, 5.5], [-1.911, 5.482, 5.5], [-3.812, 8.774, 5.5], [5.692, 5.482, 5.5], [-0.01, 2.19, 5.5], [-1.907, 7.679, 6.205], [-0.006, 10.971, 6.205], [-0.006, 4.387, 6.205], [1.894, 7.679, 6.205], [-3.808, 4.387, 6.205], [-5.709, 7.679, 6.205], [3.795, 4.387, 6.205], [5.696, 7.679, 6.205], [-3.808, 6.582, 6.907], [-1.907, 9.874, 6.907], [-1.907, 3.289, 6.907], [-0.006, 6.582, 6.907], [1.895, 9.874, 6.907], [7.597, 6.582, 6.907], [1.895, 3.289, 6.907], [3.796, 6.582, 6.907], [-1.903, 7.68, 8.491], [-0.002, 10.973, 8.491], [-0.002, 4.388, 8.491], [1.898, 7.68, 8.491], [-3.804, 4.388, 8.491], [-5.705, 7.68, 8.491], [3.799, 4.388, 8.491], [5.7, 7.68, 8.491], [-3.802, 6.584, 9.264], [-1.901, 9.877, 9.264], [-1.901, 3.292, 9.264], [0.0, 6.584, 9.264], [1.901, 9.877, 9.264], [0.0, 0.0, 9.264], [1.901, 3.292, 9.264], [3.802, 6.584, 9.264], [0.002, 8.773, 10.031], [-5.699, 5.486, 9.995], [1.898, 5.491, 9.95], [3.816, 8.778, 10.07], [-1.904, 5.486, 10.081], [-3.818, 8.791, 10.096], [5.711, 5.478, 10.052], [-0.007, 2.186, 10.104], [-3.798, 6.628, 11.628], [-1.906, 9.852, 11.627], [-1.891, 3.294, 11.666], [-0.03, 6.583, 11.564], [1.956, 9.84, 11.58], [7.611, 6.584, 11.616], [1.872, 3.273, 11.614], [3.829, 6.595, 11.559], [0.036, 8.736, 12.315], [-5.674, 5.486, 12.248], [1.883, 5.507, 12.146], [3.827, 8.731, 12.413], [-1.903, 5.534, 12.422], [-3.851, 8.836, 12.437], [5.751, 5.422, 12.347], [-0.01, 2.17, 12.449], [-1.923, 7.751, 13.092], [0.142, 10.892, 12.997], [0.088, 4.464, 13.109], [1.852, 7.594, 13.074], [-3.819, 4.396, 13.057], [-5.748, 7.6, 13.189], [3.716, 4.582, 13.037], [5.7, 7.482, 13.221], [-2.76, 6.202, 15.043], [3.875, 3.613, 15.21], [1.065, 3.045, 15.072], [0.086, 7.095, 15.096], [-0.911, 11.174, 15.152], [3.186, 7.963, 15.07], [-5.664, 5.432, 14.872], [-1.75, 2.421, 15.15], [-3.707, 3.831, 15.183], [-4.642, 7.937, 15.102], [0.116, 0.835, 14.941], [-0.768, 4.765, 15.136], [-1.849, 8.576, 15.176], [2.003, 5.598, 14.675], [0.818, 9.418, 14.856], [4.762, 5.916, 14.818], [-2.267, 4.284, 17.06], [-3.237, 8.251, 17.075], [-6.119, 7.5, 16.988], [0.675, 5.076, 16.997], [-0.361, 9.15, 17.01], [3.42, 5.87, 16.923], [2.34, 9.978, 16.934], [6.222, 6.743, 16.908], [-4.277, 5.83, 16.938], [2.442, 3.276, 17.055], [-0.348, 2.597, 17.03], [-1.316, 6.623, 17.019], [-2.29, 10.812, 17.02], [1.582, 7.549, 16.971], [0.573, 11.736, 16.976], [4.358, 8.502, 17.052], [-2.757, 6.282, 18.958], [3.896, 3.813, 18.958], [1.045, 2.99, 18.958], [0.094, 7.106, 18.958], [-0.856, 11.221, 18.958], [2.946, 7.929, 18.958], [-5.608, 5.459, 18.958], [-1.806, 2.167, 18.958], [-3.707, 3.813, 18.958], [-4.658, 7.928, 18.958], [0.094, 0.521, 18.958], [-0.856, 4.636, 18.958], [-1.806, 8.752, 18.958], [1.995, 5.459, 18.958], [1.045, 9.575, 18.958], [4.846, 6.282, 18.958], [-2.282, 4.225, 20.978], [-3.232, 8.34, 20.978], [-6.083, 7.517, 20.978], [0.57, 5.048, 20.978], [-0.381, 9.163, 20.978], [3.421, 5.871, 20.978], [2.47, 9.986, 20.978], [6.272, 6.694, 20.978], [-4.182, 5.871, 20.978], [2.47, 3.402, 20.978], [-0.381, 2.579, 20.978], [-1.331, 6.694, 20.978], [-2.282, 10.809, 20.978], [1.52, 7.517, 20.978], [0.57, 11.632, 20.978], [4.371, 8.34, 20.978]]}, "run_times": ["search of a film's placings with PET-MAD (136 atoms): 132 s on 16 vCPUs (AMD EPYC).", "r²SCAN+rVV10 relaxation of a slab, 5 runs (64 to 136 atoms): 37 to 367 s each on 16 vCPUs (AMD EPYC)."]}